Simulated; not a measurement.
{"formula": "Ca3LaAl8", "space_group": "P3m1", "property": "relaxed structure and formation energy", "method": {"name": "r²SCAN", "program": "dft", "known_error": "On alloys and other crystals with few anions or none in our tests, it missed measured formation enthalpies by 0.05 eV per atom and volumes by 1.5% on average. Its competing phases and elements may have used any of our builds. Put on one zero, their energies agreed within 0.13 meV per atom in nine of ten, but about one magnetic run in fifty ended in another state."}, "notes": ["A learned potential took the relaxation's first steps, and DFT finished it. No distortion of lower symmetry was looked for, except any that an order of spins or orbitals brings, so the crystal may be unstable against one.", "The hull is built from a list of measured and predicted phases of these elements, in the same method. Most of those were relaxed by a learned potential and then loosely by DFT, which in a few left the potential's cell as it was.", "The states at the Fermi level are averaged over about 0.1 eV.", "A label such as Ca1 counts that element's sites, in the structure's order.", "The formation energy is relative to fcc Ca, double hcp La and fcc Al."], "values": {"formation_energy_eV_per_atom": -0.387, "energy_above_hull_meV_per_atom": 20, "cohesive_energy_eV_per_atom": 3.63, "band_gap_eV": 0.0, "states_at_fermi_level_per_eV_per_atom": 0.48, "unenhanced_sommerfeld_coefficient_mJ_per_K2_per_mol_of_atoms": 1.14, "density_g_per_cm3": 3.05, "volume_Å3_per_atom": 21.58, "magnetic_order": "none", "dimensions_of_bonding": 3, "is_polar": true, "nearest_neighbours_Å": {"Al–Al": 2.79, "Ca–Al": 3.3, "La–Al": 3.31}, "neighbours": {"Ca1": "12 Al (6 at 3.30, 3 at 3.34 and 3 at 3.38 Å), 1 Ca at 3.39 Å and 3 La at 3.51 Å", "Ca2": "12 Al (6 at 3.31, 3 at 3.32 and 3 at 3.34 Å) and 4 Ca (1 at 3.39 and 3 at 3.50 Å)", "Ca3": "12 Al (6 at 3.31 and 6 at 3.34 Å), 1 La at 3.41 Å and 3 Ca at 3.50 Å", "La": "12 Al (6 at 3.31, 3 at 3.34 and 3 at 3.37 Å) and 4 Ca (1 at 3.41 and 3 at 3.51 Å)", "Al1": "6 Al (3 at 2.81 and 3 at 2.89 Å) and 6 Ca (3 at 3.32 and 3 at 3.34 Å) [icosahedron]", "Al2": "6 Al at 2.87 Å, 3 La at 3.34 Å and 3 Ca at 3.34 Å [icosahedron]", "Al3": "6 Al at 2.79 to 2.88 Å, 5 Ca (2 at 3.30, 2 at 3.31 and 1 at 3.34 Å) and 1 La at 3.37 Å [icosahedron]", "Al4": "6 Al at 2.79 to 2.89 Å, 4 Ca (2 at 3.31, 1 at 3.34 and 1 at 3.38 Å) and 2 La at 3.31 Å [icosahedron]"}, "lowest_mixture_of_other_formulas": [{"formula": "CaAl2", "space_group": "Fd-3m", "share_of_atoms": 0.75, "formation_energy_eV_per_atom": -0.363, "structure_is_from": "the Materials Project"}, {"formula": "LaAl2", "space_group": "Fd-3m", "share_of_atoms": 0.25, "formation_energy_eV_per_atom": -0.541, "structure_is_from": "the Materials Project"}], "energy_above_that_mixture_meV_per_atom": 20}, "structure": {"cell": {"a": 5.675, "c": 9.285}, "sites": [["Ca", "1a", 0, 0, 0], ["Ca", "1a", 0, 0, 0.3647], ["Ca", "1b", "1/3", "2/3", 0.497], ["La", "1b", "1/3", "2/3", 0.8638], ["Al", "1c", "2/3", "1/3", 0.4255], ["Al", "1c", "2/3", "1/3", 0.9309], ["Al", "3d", 0.4973, 0.5027, 0.1821], ["Al", "3d", 0.836, 0.164, 0.6796]], "relaxed_in": "r²SCAN", "before_relaxation": {"source": "a calculated one from the Alexandria database", "space_group": "P3m1", "cell": {"a": 5.709, "c": 9.253}, "sites": [["Ca", "1a", 0, 0, 0], ["Ca", "1a", 0, 0, 0.3658], ["Ca", "1b", "1/3", "2/3", 0.4977], ["La", "1b", "1/3", "2/3", 0.8651], ["Al", "1c", "2/3", "1/3", 0.4276], ["Al", "1c", "2/3", "1/3", 0.9305], ["Al", "3d", 0.4961, 0.5039, 0.183], ["Al", "3d", 0.8373, 0.1627, 0.6804]]}}, "notes_on_the_results": {"notes": ["Another structure of this formula, one built by analogy with a form of Ca₃GdAl₈, in space group R3m, lies 16 meV per atom below the crystal. That structure has a formation energy of −0.403 eV per atom and 21.5 Å³ per atom, and is listed with 12 atoms in its primitive cell. On its own mesh of k-points, that structure's gap is zero in r²SCAN.", "No moments survive from a start with parallel spins."]}, "run_times": {"relaxation_and_ground_state": ["The learned potential PET-MAD, first guess at the structure, which DFT may not use (12 atoms): 12 s on 4 vCPUs (AMD EPYC).", "r²SCAN single point, 4 runs (12 atoms): from 11 s (144 k-points, light settings) to 23 s (450 k-points) on 4 vCPUs (AMD EPYC), summing to 67 s.", "r²SCAN relaxation, 2 runs (12 atoms, 5 steps): 10 s (196 k-points) and 15 s (450 k-points) on 16 vCPUs (AMD EPYC).", "r²SCAN single point with band energies (12 atoms, 240 k-points, bands at 117 k-points): 15 s on 16 vCPUs (AMD EPYC).", "Together these used 16 vCPU-minutes."]}}